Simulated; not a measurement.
{"formula": "MnZrF6", "space_group": "Fm-3m", "property": "phonon spectrum", "method": {"name": "harmonic phonons by finite displacements in r²SCAN+U", "program": "Our DFT code for the forces and phonopy 4.13 for the interpolation, with our own scripts for the force constants and sums", "known_error": "In our tests of r²SCAN, 11 of 136 crystals with a measured structure had an imaginary mode, and in 7 crystals whose lowest mode was at 20i to 73i cm⁻¹, VASP's lay within 9 cm⁻¹ of it."}, "notes": ["The force constants are from frozen waves at 4 distinct wavevectors, on a superlattice that is at least 11 Å across.", "Its magnetic state has less symmetry than its space group, as has any distortion that comes with it, which can split modes, and where it makes two kinds of one named point, the softer is listed.", "The LO–TO splitting is from Born charges and ε∞ found by perturbation theory in our DFT code with PBEsol+U, on the crystal as relaxed in PBEsol+U, with a U of 3.9 eV on Mn, so the longitudinal modes and the highest frequency are less sure than the rest.", "The zone's boundary is listed only where a wave doubles the cell.", "The dispersion's lines are in the reciprocal axes of the conventional cell, and run from Γ up to the wave that doubles the primitive cell. A point with * is interpolated, which is least sure for the lowest branches, and can make a real mode imaginary. At ζ = 0 the longitudinal modes have their shift for that direction. The moments make some equivalent directions unlike. Each line is only one of those, and its indices don't say which.", "A negative frequency is an imaginary one.", "The remaining notes are on the crystal's structure and ground state.", "In our tests on five chlorides and bromides, the gap in r²SCAN with a U was up to 1.5 eV too narrow. We have tested no fluoride, whose gap may be several eV too narrow.", "r²SCAN+U can choose the wrong magnetic order, or give one to a crystal that really has none."], "caution": "Some of these results are doubtful; see the notes after them.", "structure": {"cell": {"a": 8.249}, "sites": [["Mn", "4a", 0, 0, 0], ["Zr", "4b", 0.5, 0.5, 0.5], ["F", "24e", 0.2559, 0, 0]], "relaxed_in": "r²SCAN+U (U = 1.7 eV on Mn)", "starting_structure": "a calculated one from the Materials Project"}, "values": {"has_imaginary_modes": true, "most_imaginary_frequency_cm-1": -20, "most_imaginary_at": "Γ", "highest_frequency_cm-1": 642, "optical_frequencies_at_gamma_cm-1": [-20, -20, -19, 114, 114, 114, 165, 165, 165, 228, 228, 228, 270, 270, 270, 473, 473, 498, 498, 498, 642], "frequencies_at_zone_boundary_cm-1": {"X": [-18, 44, 44, 77, 114, 114, 121, 133, 133, 153, 153, 162, 189, 189, 233, 282, 282, 306, 474, 501, 501, 510, 580, 620], "L": [67, 79, 79, 85, 85, 91, 140, 144, 144, 196, 198, 198, 212, 212, 216, 216, 250, 258, 471, 471, 499, 499, 632, 640]}, "dispersion_cm-1": {"(ζ, 0, 0)": {"ζ = 0": [-20, -20, -19, 0, 0, 0, 114, 114, 114, 165, 165, 222, 228, 228, 228, 270, 270, 273, 473, 473, 498, 498, 631, 642], "ζ = 1/4*": [-19, 23, 23, 31, 31, 69, 115, 117, 117, 165, 165, 223, 223, 229, 229, 252, 273, 273, 474, 476, 499, 499, 627, 642], "ζ = 1/2*": [-18, 40, 40, 68, 68, 118, 118, 123, 123, 163, 163, 200, 210, 210, 231, 254, 279, 279, 474, 485, 500, 500, 615, 636], "ζ = 3/4*": [-18, 44, 44, 99, 99, 112, 120, 130, 130, 158, 158, 162, 196, 196, 232, 281, 281, 289, 474, 499, 501, 501, 594, 626], "ζ = 1": [-18, 44, 44, 77, 114, 114, 121, 133, 133, 153, 153, 162, 189, 189, 233, 282, 282, 306, 474, 501, 501, 510, 580, 620]}, "(ζ, ζ, 0)": {"ζ = 0": [-20, -20, -19, 0, 0, 0, 114, 114, 114, 165, 165, 222, 228, 228, 228, 270, 270, 273, 473, 473, 498, 498, 631, 642], "ζ = 1/4*": [25, 33, 37, 44, 64, 80, 111, 119, 124, 165, 174, 215, 223, 224, 232, 250, 260, 277, 474, 475, 496, 499, 629, 642], "ζ = 1/2*": [60, 60, 73, 77, 86, 116, 121, 128, 143, 163, 197, 202, 210, 211, 213, 224, 254, 290, 470, 479, 499, 503, 624, 632], "ζ = 3/4*": [44, 72, 74, 91, 96, 106, 130, 131, 135, 160, 162, 174, 195, 199, 220, 260, 275, 301, 471, 489, 501, 507, 603, 621], "ζ = 1": [-18, 44, 44, 77, 114, 114, 121, 133, 133, 153, 153, 162, 189, 189, 233, 282, 282, 306, 474, 501, 501, 510, 580, 620]}, "(ζ, ζ, ζ)": {"ζ = 0": [-20, -20, -19, 0, 0, 0, 114, 114, 114, 165, 165, 222, 228, 228, 228, 270, 270, 273, 473, 473, 498, 498, 631, 642], "ζ = 1/8*": [11, 18, 18, 36, 36, 47, 112, 117, 117, 167, 167, 221, 225, 225, 228, 265, 265, 272, 474, 474, 497, 497, 631, 642], "ζ = 1/4*": [39, 47, 47, 66, 66, 91, 106, 125, 125, 175, 175, 214, 218, 218, 234, 253, 253, 269, 474, 474, 497, 497, 630, 642], "ζ = 3/8*": [58, 68, 68, 83, 83, 98, 125, 136, 136, 189, 189, 203, 208, 208, 235, 235, 243, 264, 472, 472, 498, 498, 631, 641], "ζ = 1/2": [67, 79, 79, 85, 85, 91, 140, 144, 144, 196, 198, 198, 212, 212, 216, 216, 250, 258, 471, 471, 499, 499, 632, 640]}}, "density_of_states": {"bin_width_cm-1": 40, "percent_of_modes": [2, 12, 13, 11, 12, 13, 7, 4, 0, 0, 0, 6, 11, 0, 0, 7, 1], "percent_imaginary": 0.4}, "mean_frequency_cm-1": null, "zero_point_energy_meV_per_atom": null, "vibrational_entropy_J_per_K_mol_atoms": null, "isochoric_heat_capacity_J_per_K_mol_atoms": null}, "ground_state": {"method": "r²SCAN+U", "program": "our DFT code", "energy_above_hull_meV_per_atom": 17, "magnetic_order": "antiferromagnetic"}, "notes_on_the_results": {"notes": ["There are imaginary modes at 2 of the 4 wavevectors that were calculated. The lowest calculated mode is 20i cm⁻¹ at Γ. It has 100% of its kinetic energy on F. F moves furthest. So the crystal would probably distort at 0 K, unless zero-point motion prevents it. Heat can make such a structure stable, which harmonic phonons can't show.", "The optical frequencies at Γ are without the shift of the longitudinal modes, which takes none above the highest.", "The sums over the modes don't count as values, since they need every mode to be real. With every imaginary mode, which is 0.4% of all, taken as a real one of the same size, the sums over the zone give a mean frequency of 250 cm⁻¹, a zero-point energy of 46.5 meV per atom, and at 298 K an entropy of 29.2 and a heat capacity of 21.4 J/(K·mol of atoms). The lowest gap in the spectrum runs from 144 to 153 cm⁻¹.", "The forces are those of its calculated antiferromagnetic order at 0 K.", "The remaining notes are on the crystal's structure and ground state.", "The crystal lies 17 meV per atom above another structure of this formula, one from our own calculations in space group C2/m."]}, "run_times": {"this_property": ["Our DFT code, r²SCAN+U single point, 12 runs (16 atoms, 32 k-points, spin-polarised): 22 to 41 s each on 4 vCPUs, summing to 7.0 min.", "Our DFT code, r²SCAN+U single point, 16 runs (32 atoms, 16 k-points, spin-polarised): 19 to 30 s each on 16 vCPUs, summing to 6.3 min.", "Our DFT code, PBEsol+U single point, 2 runs (16 atoms, spin-polarised): 8 s (32 k-points) and 19 s (196 k-points) on 4 vCPUs (Intel Xeon).", "Our DFT code, PBEsol+U relaxation (16 atoms, 32 k-points, spin-polarised, 4 steps): 12 s on 4 vCPUs (Intel Xeon).", "Our DFT code, PBEsol+U single point with band energies, 2 runs (16 atoms, 196 k-points, spin-polarised): 11 s (bands at 40 k-points) and 12 s (bands at 30 k-points) on 16 vCPUs (AMD EPYC).", "Our DFT code, PBEsol+U DFPT permittivity and Born charges with their ground state (16 atoms, 32 k-points, further k-points of its own for the field's response, spin-polarised): 28 s on 16 vCPUs (AMD EPYC).", "phonopy, phonon spectrum and thermal properties from given force constants (8 atoms): 2 s on 4 vCPUs (AMD EPYC).", "phonopy, phonon density of states from given force constants (8 atoms): 1 s on 4 vCPUs (AMD EPYC).", "phonopy, phonon dispersion from given force constants (8 atoms): 1 s on 4 vCPUs (AMD EPYC).", "Together these used 2.4 vCPU-hours."]}}